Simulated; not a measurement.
{"formula": "Sr2Ir4GeAs3", "space_group": "P-4m2", "property": "orbital make-up of the electronic states", "method": {"name": "r²SCAN, with Löwdin's projections of the states", "program": "our DFT code", "known_error": "In our tests on 61 crystals, our DFT code and VASP agreed within 0.05 eV on a centre and 1 point on a share nine times in ten, but another choice of orbitals often changes a share by 10 to 60% of itself, and typically moves a centre by 0.1 eV, or by 0.3 for an early metal's d and 0.7 for a metal's p."}, "notes": ["Our DFT code projects the states on free atoms' orbitals, made orthogonal by Löwdin's method, and our own script averages over energy, so counts and shares are approximate.", "A shell's centre is the mean energy of the middle 80% of its filled states, over all its element's atoms, and its marks are the means around their 10% and 90% points. Its count includes its share of the bonds, so a formally empty shell has one too.", "Energies are from the Fermi level, and states are counted down to −12 eV, or −17 for Ge 4s, Ge 4p, As 4s and As 4p. A shell may have gaps between its marks, so its centre is a mean and needn't be a level. Weight in a distant band can pull a mark far out, and the centre too.", "Densities of states are of both spins, and are converged to about 5%, except beside narrow peaks and in dips. Those at the Fermi level are averaged over about 0.1 eV, so beside a steep edge they take in its tail.", "The rest of the states lies in shells that aren't named, such as most elements' outer s, or in no orbital, as between the atoms. Most metals' empty p shells aren't projected on, so their neighbours' counts and shares take in part of that weight.", "The empty d shell of Sr is projected on for the shares, and not for the counts.", "The d shell of Sr is wide enough to take in part of the neighbours' states, so its weight at the Fermi level can be too high.", "These states are calculated without spin–orbit coupling, which would split Ir 5d."], "values": {"filled_shells": {"Ir 5d": {"electrons_per_atom": 8.1, "centre_eV": -3.1, "lower_mark_eV": -5.5, "upper_mark_eV": -1.2}, "Ge 4s": {"electrons_per_atom": 1.5, "centre_eV": -9.28, "lower_mark_eV": -11.0, "upper_mark_eV": -3.4}, "Ge 4p": {"electrons_per_atom": 2.9, "centre_eV": -3.88, "lower_mark_eV": -7.6, "upper_mark_eV": -0.6}, "As 4s": {"electrons_per_atom": 1.6, "centre_eV": -12.31, "lower_mark_eV": -13.1, "upper_mark_eV": -6.4}, "As 4p": {"electrons_per_atom": 3.6, "centre_eV": -4.82, "lower_mark_eV": -6.8, "upper_mark_eV": -1.1}}, "states_at_the_fermi_level_per_eV_per_atom": 0.32, "mean_states_per_eV_per_atom_in_ranges_from_the_fermi_level": {"−1.5 to 0 eV": 0.5, "−0.3 to 0 eV": 0.47, "0 to 0.3 eV": 0.39, "0 to 1.5 eV": 0.44}, "shares_at_the_fermi_level_percent": {"Ir 5d": 43, "As 4p": 19, "Sr 4d": 16, "Ge 4p": 11, "As 4s": 2, "Ge 4s": 1, "the rest": 8}, "states_at_the_fermi_level_per_eV_per_atom_of_its_element": {"Sr 4d": 0.26, "Ir 5d": 0.35, "Ge 4s": 0.031, "Ge 4p": 0.36, "As 4s": 0.025, "As 4p": 0.21}}, "structure": {"cell": {"a": 4.273, "c": 10.215}, "sites": [["Sr", "2g", 0, 0.5, 0.2554], ["Ir", "1a", 0, 0, 0], ["Ir", "1b", 0.5, 0.5, 0], ["Ir", "2g", 0, 0.5, 0.6227], ["Ge", "1c", 0.5, 0.5, 0.5], ["As", "1d", 0, 0, 0.5], ["As", "2g", 0, 0.5, 0.8649]], "relaxed_in": "r²SCAN", "starting_structure": "a calculated one from the Alexandria database"}, "ground_state": {"method": "r²SCAN", "program": "our DFT code", "energy_above_hull_meV_per_atom": 69, "magnetic_order": "none"}, "notes_on_the_results": {"notes": ["Within 1.5 eV of the Fermi level the density of states, per eV and atom and averaged over about 0.1 eV, is highest (0.84) at +0.55 eV. It stays above half of that from +0.23 to +0.88 eV. Within 1.5 eV of the Fermi level it is lowest (0.22) at +1.35 eV."]}, "run_times": {"this_property": ["Our DFT code, r²SCAN single point with density of states, 2 runs (10 atoms, 256 k-points, 1,575-point k-mesh for the density of states): 29 to 33 s each on 16 vCPUs (AMD EPYC).", "Of these, the runs added for the analysis of the shells (methods run: r²SCAN) used 7.7 vCPU-minutes.", "Of these, the runs added for the analysis of the Fermi level (methods run: r²SCAN) used 8.8 vCPU-minutes.", "A calculation may also rest on runs that weren't added for it."]}}